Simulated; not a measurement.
{"formula": "Li2YNpCl8", "space_group": "P2/m", "property": "relaxed structure and formation energy", "method": {"name": "r²SCAN+rVV10", "program": "dft", "known_error": "On compounds of Pa to Cm in our tests, with or without rVV10, it missed over 50 measured formation enthalpies by 0.07 to 0.08 eV per atom and 147 volumes by 2.2% on average."}, "notes": ["A learned potential took the relaxation's first steps, and DFT finished it. No distortion of lower symmetry was looked for, except any that an order of spins or orbitals brings, so the crystal may be unstable against one.", "The values with spin–orbit coupling rest on a further run, with no atom moved and the spins started along c. All the others leave it out. With Pa to Cm we haven't tested the coupling's effect on the formation energy against measurement, and it can differ much between functionals and between programs.", "The hull is built from a list of measured and predicted phases of these elements, in the same method. Most of those were relaxed by a learned potential and then loosely by DFT, which in a few left the potential's cell as it was.", "In our tests the cohesive energies of 22 transition metals missed by 0.4 eV per atom on average, and a compound carries its elements' errors in proportion.", "In our tests the cohesive energies of Th to Cm missed by up to 1 eV per atom.", "A label such as Cl1 counts that element's sites, in the structure's order.", "Our list of phases has no other structure of this formula, so none was compared.", "A partly filled 5f shell has several states in r²SCAN, and a calculation can end in one that is up to 0.1 eV per atom above the lowest, with another gap and another ranking of the magnetic orders.", "The moments on neptunium are the spins alone, without the orbital moment, which opposes the spin and is usually as large or larger. The real moments on neptunium, and their order, may be quite different, or they may vanish.", "Neptunium has no stable isotope, so this crystal is radioactive.", "With spin–orbit coupling a gap in r²SCAN+rVV10 is usually too narrow, so it needn't be nearer the real one than the gap without.", "r²SCAN+rVV10 can choose the wrong magnetic order, or give one to a crystal that really has none."], "caution": "Some of these results are doubtful; see the notes after them.", "values": {"formation_energy_eV_per_atom": -2.378, "energy_above_hull_meV_per_atom": 76, "cohesive_energy_eV_per_atom": 4.29, "band_gap_eV": 1.8, "gap_is_direct": false, "least_direct_gap_eV": 1.85, "density_g_per_cm3": 3.44, "volume_Å3_per_atom": 25.11, "magnetic_order": "ferromagnetic", "kind_of_order_is_decided_in_this_method": false, "net_moment_μB_per_formula_unit": 4.0, "formation_energy_with_spin_orbit_eV_per_atom": -2.358, "band_gap_with_spin_orbit_eV": 1.6, "dimensions_of_bonding": 3, "is_polar": false, "nearest_neighbours_Å": {"Li–Cl": 2.6, "Y–Cl": 2.61, "Np–Cl": 2.69}, "neighbours": {"Li": "6 Cl (4 at 2.60 and 2 at 2.63 Å) [LiCl₆ octahedron, angles 76 to 101°]", "Y": "6 Cl (2 at 2.61 and 4 at 2.65 Å) [YCl₆ octahedron, angles 86 to 94°]", "Np": "6 Cl (2 at 2.69 and 4 at 2.76 Å) [NpCl₆ octahedron, angles 82 to 98°]", "Cl1": "2 Li at 2.60 Å and 1 Y at 2.61 Å", "Cl2": "2 Li at 2.63 Å and 1 Np at 2.69 Å", "Cl3": "1 Li at 2.60 Å, 1 Y at 2.65 Å and 1 Np at 2.76 Å"}, "shortest_distances_of_other_pairs_Å": {"Li–Li": 3.94}, "lowest_mixture_of_other_formulas": [{"formula": "LiCl", "space_group": "Fm-3m", "share_of_atoms": 0.333, "formation_energy_eV_per_atom": -2.126, "structure_is_from": "the Materials Project"}, {"formula": "NpCl3", "space_group": "P6_3/m", "share_of_atoms": 0.333, "formation_energy_eV_per_atom": -2.533, "structure_is_from": "the Materials Project"}, {"formula": "YCl3", "space_group": "Cmcm", "share_of_atoms": 0.333, "formation_energy_eV_per_atom": -2.705, "structure_is_from": "our own calculations"}], "energy_above_that_mixture_meV_per_atom": 76}, "structure": {"cell": {"a": 5.999, "b": 8.078, "c": 6.219, "beta": 91.26}, "sites": [["Li", "2i", 0, 0.244, 0], ["Y", "1g", 0.5, 0, 0.5], ["Np", "1h", 0.5, 0.5, 0.5], ["Cl", "2m", 0.2258, 0, 0.1691], ["Cl", "2n", 0.2193, 0.5, 0.1563], ["Cl", "4o", 0.2614, 0.2409, 0.6718]], "relaxed_in": "r²SCAN+rVV10", "before_relaxation": {"source": "a calculated one from the Alexandria database", "space_group": "P2/m", "cell": {"a": 6.312, "b": 8.079, "c": 6.394, "beta": 94.28}, "sites": [["Li", "2i", 0, 0.2429, 0], ["Y", "1g", 0.5, 0, 0.5], ["Np", "1h", 0.5, 0.5, 0.5], ["Cl", "2m", 0.2032, 0, 0.1873], ["Cl", "2n", 0.1976, 0.5, 0.1808], ["Cl", "4o", 0.2951, 0.2427, 0.6855]]}}, "notes_on_the_results": {"notes": ["Through its 6 Cl, Li shares edges with 2 Li, and corners with 4 Y and 4 Np. Through its 6 Cl, Y shares edges with 2 Np, and corners with 8 Li. Through its 6 Cl, Np shares edges with 2 Y, and corners with 8 Li.", "The formation energy is relative to bcc Li, hcp Y (ferromagnetic in r²SCAN+rVV10, unlike the real metal; the moments lower that metal by about 40 meV per Y atom), α-Np and Cl₂ molecules.", "The YCl₃ in the mixture lies 29 meV per atom below a measured form, which is in space group C2/m (COD 1528118).", "The magnetic order is undecided, since the lowest states are too close to rank with confidence.", "The magnetic order is in doubt, since the runs that ranked the orders may have filled the orbitals differently.", "The band gap is indirect, from the zone-boundary point k = (0, 0.5, 0) to a point near k = (0.39, 0.5, 0.2). Both edges of the gap belong to the majority spin. The least direct gap within one spin lies at the zone-boundary point k = (0, 0.5, 0). r²SCAN puts the filled 5f levels of neptunium too high and the empty ones too low, so the real gap may be much wider than r²SCAN's, as it was by 1.5 to 2 eV in our tests of three dioxides. Here k is in the reciprocal axes of the conventional cell.", "A run with spin–orbit coupling can settle in several states, so it was started both afresh and from the saved density of a run without the coupling. The start from the density gives the values with the coupling, since it ended 47 meV per Np atom below the fresh start, which had a gap of 1.63 eV. The run without the coupling on the same k-mesh was started from the saved density too, since a fresh one doesn't reliably find the ground state. These starts can't rule out a still lower state. Each run that read the density was on the DFT code, and its time includes a repeat of the run that saved it."]}, "run_times": {"relaxation_and_ground_state": ["The learned potential PET-OMat, first guess at the structure, which DFT may not use (12 atoms): 14 s on 4 vCPUs (AMD EPYC).", "r²SCAN+rVV10 single point, 3 runs (12 atoms, spin-polarised): from 66 s (32 k-points, light settings) to 92 s (36 k-points) on 4 vCPUs (Intel Xeon), summing to 3.8 min.", "r²SCAN+rVV10 single point, 11 runs (spin-polarised): from 25 s (24 atoms, 16 k-points, light settings) to 4.4 min (24 atoms, 72 k-points) on 16 vCPUs, summing to 13 min.", "r²SCAN+rVV10 relaxation, 4 runs (spin-polarised): from 2.4 min (12 atoms, 144 k-points, 6 steps) to 6.2 min (24 atoms, 16 k-points, 6 steps) on 16 vCPUs (Intel Xeon), summing to 16 min.", "r²SCAN+rVV10 single point with band energies, 4 runs (12 atoms, spin-polarised): from 45 s (24 k-points, bands at 19 k-points) to 90 s (144 k-points, bands at 99 k-points) on 16 vCPUs (Intel Xeon), summing to 4.6 min.", "r²SCAN+rVV10 single point with band energies, 2 runs (12 atoms, bands at 19 k-points, spin-polarised): 2.6 min (72 k-points) and 3.6 min (24 k-points) on 4 vCPUs (Intel Xeon).", "r²SCAN+rVV10+SOC single point with band energies, 2 runs (12 atoms, 24 k-points): 3.2 min (bands at 19 k-points) and 17 min (with a search for the band edges over many further k-points) on 16 vCPUs (Intel Xeon).", "r²SCAN+rVV10+SOC single point with band energies, 2 runs (12 atoms, 24 k-points): 6.8 min (bands at 19 k-points) and 23 min (with a search for the band edges over many further k-points) on 4 vCPUs (Intel Xeon).", "Together these used 17 vCPU-hours."]}}